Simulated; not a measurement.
{"formula": "Mg4In7Ga", "space_group": "P-1", "property": "electric field gradients and quadrupole couplings", "method": {"name": "r²SCAN", "program": "dft", "known_error": "In our tests on 74 crystals, 83 quadrupole couplings of various elements lay typically 10% from the measured ones, and within 25% four times in five, though small ones can be far off."}, "notes": ["The gradients are for atoms at rest. Vzz is the tensor's principal value of largest size. A coupling is the size of eQVzz/h, for the isotope's tabulated quadrupole moment Q (Stone, IAEA, INDC(NDS)-0833, 2021). A site's number counts its element's sites in the structure's order.", "Spin–orbit coupling is left out, which can move the gradients at and beside In. In our tests it moved some heavy elements' by next to nothing, and Bi's in Bi₂Se₃ by over half.", "The remaining notes are on the crystal's structure and ground state.", "The crystal's structure is within 0.1 Å of space group C2/m."], "caution": "Some of these results are doubtful; see the notes after them.", "values": {"sites": {"Mg1": {"Vzz_1e21_V_per_m2": -0.18, "asymmetry": 0.74, "isotope": "25Mg", "quadrupole_coupling_size_MHz": 0.863, "highest_NQR_line_MHz": 0.238}, "Mg2": {"Vzz_1e21_V_per_m2": -0.1, "asymmetry": 0.96, "isotope": "25Mg", "quadrupole_coupling_size_MHz": 0.477, "highest_NQR_line_MHz": 0.127}, "In1": {"Vzz_1e21_V_per_m2": 6.48, "asymmetry": 0.67, "isotope": "115In", "quadrupole_coupling_size_MHz": 121, "highest_NQR_line_MHz": 19.4}, "In2": {"Vzz_1e21_V_per_m2": -2.48, "asymmetry": 1.0, "isotope": "115In", "quadrupole_coupling_size_MHz": 46.2, "highest_NQR_line_MHz": 7.04}, "In3": {"Vzz_1e21_V_per_m2": -1.82, "asymmetry": 0.73, "isotope": "115In", "quadrupole_coupling_size_MHz": 33.9, "highest_NQR_line_MHz": 5.4}, "In4": {"Vzz_1e21_V_per_m2": null}, "Ga": {"Vzz_1e21_V_per_m2": 3.75, "asymmetry": 0.3, "Vzz_axis": "at 87° to its shortest bond (to Mg)", "isotope": "69Ga", "quadrupole_coupling_size_MHz": 15.5, "highest_NQR_line_MHz": 7.87}}}, "structure": {"cell": {"a": 4.448, "b": 5.541, "c": 12.574, "alpha": 90.1, "beta": 99.86, "gamma": 113.78}, "sites": [["Mg", "2i", 0.004, 0.3507, 0.656], ["Mg", "2i", 0.254, 0.5944, 0.9148], ["In", "1a", 0, 0, 0], ["In", "2i", 0.2478, 0.2394, 0.2542], ["In", "2i", 0.2548, 0.9271, 0.5822], ["In", "2i", 0.4876, 0.809, 0.1672], ["Ga", "1h", 0.5, 0.5, 0.5]], "relaxed_in": "r²SCAN", "starting_structure": "a calculated one from the Alexandria database"}, "ground_state": {"method": "r²SCAN", "program": "dft", "energy_above_hull_meV_per_atom": 48, "magnetic_order": "none"}, "notes_on_the_results": {"notes": ["In 10²¹ V/m², Vzz comes out as −1.25 (asymmetry 0.34) at In4. That isn't given as a value, since it changes much with the k-points.", "By Löwdin's projections, Ga's p orbital along the axis of Vzz holds 0.58 electrons, and the two across it 0.78 each on average. These counts move charge from anions to cations, so they compare only between sites with like neighbours, and to about 0.03 electron. In our tests such counts followed large changes of a gradient, but not always those of about 10%.", "At Mg1, Mg2, In1, In2 and In3, a coarser mesh of k-points may change the gradient by up to a quarter, or by 0.04 × 10²¹ V/m² where it is small.", "Where the asymmetry is near 1, Vzz's sign and axis say little."]}, "run_times": {"this_property": ["r²SCAN single point with electric field gradients, 2 runs (12 atoms): 20 s (352 k-points) and 41 s (728 k-points) on 16 vCPUs (AMD EPYC).", "r²SCAN single point (12 atoms, 352 k-points): 25 s on 16 vCPUs (AMD EPYC).", "Together these used 23 vCPU-minutes."]}}